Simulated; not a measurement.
{"formula": "Hf2TiO6", "space_group": "P4_2/mnm", "property": "Bader charges", "method": {"name": "r²SCAN, with Bader's analysis of the density", "program": "our DFT code", "known_error": "In our tests on over 100 crystals, our DFT code's and VASP's mean charges of an element differed by 0.01 e in the median, and by about 0.3 e at most, in perchlorates, where our DFT code's match a calculation with all the electrons."}, "notes": ["A Bader charge is not an oxidation state: in a salt it's usually smaller, and in an alloy it also counts how the atoms share the space.", "Our own script averages the atoms' charges, and gives any maximum of the density on a bond between two like atoms of a non-metal or metalloid to those atoms.", "The values leave out spin–orbit coupling.", "The remaining notes are on the crystal's structure and ground state.", "In a wide-gap oxide of Ti, V, Nb, Ta, Mo or W, the gap in r²SCAN is typically 0 to 15% below the measured edge of absorption, by our tests."], "structure": {"cell": {"a": 4.756, "c": 9.4}, "sites": [["Hf", "4e", 0, 0, 0.3329], ["Ti", "2a", 0, 0, 0], ["O", "4f", 0.2956, 0.2956, 0], ["O", "8j", 0.3089, 0.3089, 0.3411]], "relaxed_in": "r²SCAN", "starting_structure": "a calculated one from the Alexandria database"}, "values": {"mean_charges_e": {"Hf": 2.74, "Ti": 2.4, "O": -1.31}, "mean_basin_volumes_Å3": {"Hf": 9.9, "Ti": 6.9, "O": 13.3}}, "ground_state": {"method": "r²SCAN", "program": "our DFT code", "energy_above_hull_meV_per_atom": 50, "magnetic_order": "none"}, "run_times": {"this_property": ["Our DFT code, r²SCAN single point with Bader charges (18 atoms, 192 k-points): 15 s on 4 vCPUs (AMD EPYC)."]}}